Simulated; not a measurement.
{"formula": "C11H13N5NiOS4", "space_group": "P2_1", "property": "relaxed structure and formation energy", "method": {"name": "r²SCAN+rVV10", "program": "dft", "known_error": "On molecular and organic crystals with hydrogen in our tests, none with a Hubbard U, it put 14 formation energies 0.1 eV per atom below their measured enthalpies, and made volumes 5% too small, on average. Its competing phases and elements may have used any of our builds. Put on one zero, their energies agreed within 0.13 meV per atom in nine of ten, but about one magnetic run in fifty ended in another state."}, "notes": ["The hull is built from a list of measured and predicted phases of these elements, in the same method. Most of those were relaxed by a learned potential and then loosely by DFT, which in a few left the potential's cell as it was.", "In our tests the cohesive energies of 22 transition metals missed by 0.4 eV per atom on average, and a compound carries its elements' errors in proportion.", "The formation energy leaves out zero-point energy, which matters with so much hydrogen, and in our tests those of compounds rich in N–H bonds lay 0.06 to 0.19 eV per atom below their measured enthalpies.", "The cohesive energy is relative to free atoms, and not to free molecules.", "An organic compound can lie far above the hull and still keep, since its bonds change only over high barriers.", "The groups are judged by their atoms' distances, and leave out bonds to metals.", "A label such as C1 counts that element's sites, in the structure's order.", "Our list of phases has no other structure of this formula, so none was compared."], "caution": "Some of these results are doubtful; see the notes after them.", "structure": {"cell": {"a": 6.475, "b": 9.875, "c": 12.609, "beta": 107.97}, "sites": [["Ni", "2a", 0.1738, 0.0005, 0.3794], ["C", "2a", 0.0186, 0.4087, 0.0877], ["C", "2a", 0.067, 0.4876, 0.1818], ["C", "2a", 0.0706, 0.2137, 0.1912], ["C", "2a", 0.1274, 0.2907, 0.2923], ["C", "2a", 0.232, 0.7089, 0.4731], ["C", "2a", 0.2891, 0.7935, 0.5694], ["C", "2a", 0.3035, 0.519, 0.5839], ["C", "2a", 0.3598, 0.5962, 0.679], ["C", "2a", 0.4596, 0.0248, 0.8284], ["C", "2a", 0.4937, 0.2657, 0.8627], ["C", "2a", 0.5412, 0.6104, 0.9903], ["O", "2a", 0.4373, 0.9036, 0.8492], ["N", "2a", 0.0191, 0.2727, 0.0917], ["N", "2a", 0.1214, 0.4266, 0.2826], ["N", "2a", 0.24, 0.575, 0.4815], ["N", "2a", 0.3517, 0.7327, 0.67], ["N", "2a", 0.4677, 0.1283, 0.8972], ["H", "2a", -0.0208, 0.4556, 0.0061], ["H", "2a", 0.066, 0.5971, 0.1817], ["H", "2a", 0.1634, 0.485, 0.3573], ["H", "2a", 0.3567, 0.3279, 0.8671], ["H", "2a", 0.3081, 0.4096, 0.5884], ["H", "2a", 0.3893, 0.6464, 0.9314], ["H", "2a", 0.3912, 0.7946, 0.7414], ["H", "2a", 0.4114, 0.5542, 0.762], ["H", "2a", 0.4721, 0.057, 0.7474], ["H", "2a", 0.4364, 0.0035, 0.0228], ["H", "2a", 0.3243, 0.169, 0.0216], ["H", "2a", 0.5008, 0.2655, 0.7774], ["H", "2a", 0.3553, 0.8082, 0.0824], ["S", "2a", 0.0722, 0.0393, 0.2024], ["S", "2a", 0.1504, 0.7864, 0.3441], ["S", "2a", 0.2006, 0.2136, 0.4189], ["S", "2a", 0.2765, 0.9644, 0.556]], "relaxed_in": "r²SCAN+rVV10", "before_relaxation": {"source": "a measured one from the Crystallography Open Database", "space_group": "P2_1", "cell": {"a": 6.699, "b": 9.902, "c": 12.655, "beta": 105.34}, "sites": [["Ni", "2a", 0.1885, 0, 0.3771], ["C", "2a", 0.0443, 0.4064, 0.0893], ["C", "2a", 0.0925, 0.4876, 0.1831], ["C", "2a", 0.0967, 0.2135, 0.193], ["C", "2a", 0.1473, 0.2905, 0.2919], ["C", "2a", 0.236, 0.7098, 0.4714], ["C", "2a", 0.2831, 0.7958, 0.565], ["C", "2a", 0.2908, 0.5226, 0.5788], ["C", "2a", 0.3352, 0.599, 0.6723], ["C", "2a", 0.411, 0.026, 0.8205], ["C", "2a", 0.434, 0.2659, 0.863], ["C", "2a", 0.499, 0.5971, 0.9911], ["O", "2a", 0.4205, 0.9035, 0.8397], ["N", "2a", 0.0477, 0.2719, 0.0945], ["N", "2a", 0.1416, 0.4251, 0.2815], ["N", "2a", 0.2402, 0.5783, 0.4784], ["N", "2a", 0.3304, 0.734, 0.6612], ["N", "2a", 0.447, 0.1228, 0.8952], ["H", "2a", 0.0087, 0.4476, 0.0208], ["H", "2a", 0.0907, 0.5814, 0.1779], ["H", "2a", 0.1704, 0.4738, 0.3398], ["H", "2a", 0.2951, 0.2978, 0.855], ["H", "2a", 0.296, 0.429, 0.5849], ["H", "2a", 0.3515, 0.5906, 0.9643], ["H", "2a", 0.3594, 0.7827, 0.7196], ["H", "2a", 0.3676, 0.5588, 0.7412], ["H", "2a", 0.3754, 0.0524, 0.7474], ["H", "2a", 0.4389, 0.0137, 0.0226], ["H", "2a", 0.4514, 0.1694, 0.0457], ["H", "2a", 0.4689, 0.2755, 0.7947], ["H", "2a", 0.4719, 0.8178, 0.0816], ["S", "2a", 0.101, 0.039, 0.2027], ["S", "2a", 0.1711, 0.7863, 0.342], ["S", "2a", 0.2078, 0.2144, 0.4155], ["S", "2a", 0.276, 0.9651, 0.5517]]}}, "values": {"formation_energy_eV_per_atom": -0.119, "energy_above_hull_meV_per_atom": 189, "cohesive_energy_eV_per_atom": 4.67, "band_gap_eV": 1.22, "gap_is_direct": false, "least_direct_gap_eV": 1.25, "density_g_per_cm3": 1.81, "volume_Å3_per_atom": 10.96, "magnetic_order": "none", "covalent_groups_of_non_metals_per_formula_unit": {"C4H3N2S2": 2, "C3H7NO": 1}, "dimensions_of_bonding": 0, "is_polar": true, "nearest_neighbours_Å": {"N–H": 1.05, "C–H": 1.08, "C–O": 1.24, "C–N": 1.33, "C–S": 1.7, "Ni–S": 2.15}, "neighbours": {"Ni": "4 S (1 at 2.15 and 3 at 2.16 Å) [NiS₄ square]", "C1, C2, C7 and C8": "1 H at 1.08 Å, 1 N at 1.34 to 1.35 Å and 1 C at 1.37 Å (N–C–C 119 to 123°)", "C3, C4, C5 and C6": "1 N at 1.33 to 1.35 Å, 1 C at 1.43 Å (N–C–C 117 to 122°) and 1 S at 1.70 to 1.73 Å", "C9": "1 H at 1.10 Å, 1 O at 1.24 Å and 1 N at 1.33 Å (O–C–N 126°)", "C10 and C11": "3 H at 1.09 Å and 1 N at 1.45 Å", "O": "1 C at 1.24 Å", "N1 and N3": "2 C at 1.33 to 1.35 Å (118 to 119° apart)", "N2 and N4": "1 H at 1.05 to 1.07 Å and 2 C at 1.35 Å (C–N–C 121°)", "N5": "3 C (1 at 1.33 and 2 at 1.45 Å)", "H1, H2, H4, H5, H6, H8, H9, H10, H11, H12 and H13": "1 C at 1.08 to 1.10 Å", "H3": "1 N at 1.07 Å, facing 1 N at 1.74 Å (N–H···N 178°)", "H7": "1 N at 1.05 Å, facing 1 O at 1.69 Å (N–H···O 175°)", "S1, S2, S3 and S4": "1 C at 1.70 to 1.73 Å and 1 Ni at 2.15 to 2.16 Å (C–S–Ni 104 to 105°)"}, "lowest_mixture_of_other_formulas": [{"formula": "C", "share_of_atoms": 0.271}, {"formula": "(NH4)2S", "space_group": "Fm-3m", "share_of_atoms": 0.236, "formation_energy_eV_per_atom": -0.377, "structure_is_from": "OQMD"}, {"formula": "NH4CH2O2N", "space_group": "Ibam", "share_of_atoms": 0.157, "formation_energy_eV_per_atom": -0.731, "structure_is_from": "the Materials Project"}, {"formula": "C3H6N6", "space_group": "P2_1/c", "share_of_atoms": 0.143, "formation_energy_eV_per_atom": -0.23}, {"formula": "(NH4)2S5", "space_group": "P2_1/c", "share_of_atoms": 0.107, "formation_energy_eV_per_atom": -0.3, "structure_is_from": "the Materials Project"}, {"formula": "NiS2", "space_group": "Pa-3", "share_of_atoms": 0.086, "formation_energy_eV_per_atom": -0.46, "structure_is_from": "the Materials Project"}], "energy_above_that_mixture_meV_per_atom": 189}, "measured": ["Measured at 296 K: a = 6.699 Å, b = 9.902 Å, c = 12.655 Å and β = 105.34° (Hayashi et al., Journal of the American Chemical Society, 2019; COD 4127378). The relaxed volume is 5.3% smaller. In the measured cell, the relaxed fractional coordinates put the farthest atom 0.83 Å from its measured place."], "notes_on_the_results": {"notes": ["DFT reaches this structure both by itself and after a learned potential has taken the relaxation's first steps. No distortion of lower symmetry was looked for, except any that an order of spins or orbitals brings, so the crystal may be unstable against one.", "Its volume ends 5% smaller than in the measured structure from which it began. The calculation leaves out thermal and zero-point expansion.", "The strongest bonds, judged by their lengths, form separate NiC₈N₄H₆S₄ and C₃H₇ON groups, and the shortest contact between those is O–H at 1.69 Å. Between atoms other than H it is O–N at 2.74 Å.", "The formation energy is relative to ferromagnetic fcc Ni, graphite, O₂ molecules, N₂ molecules, H₂ molecules and orthorhombic S₈.", "No moments survive from a start with parallel spins.", "The band gap is indirect, from the zone-boundary point k = (0.5, 0, −0.5) to a point near k = (0.29, 0, −0.57). At their nearest, the two edges' k-points lie 0.23 Å⁻¹ apart. The least direct gap lies at a point near k = (0.36, 0, −0.64). Here k is in the reciprocal axes of the conventional cell.", "In our tests on crystals of molecules, so narrow a gap in r²SCAN+rVV10 was typically 40 to 50% narrower than HSE06's."]}, "run_times": {"relaxation_and_ground_state": ["The learned potential PET-OMat, first guess at the structure, which DFT may not use (70 atoms): 60 s on 4 vCPUs (AMD EPYC).", "r²SCAN+rVV10 single point, 2 runs (70 atoms, spin-polarised): 20 s (12 k-points) and 35 s (16 k-points) on 16 vCPUs.", "r²SCAN+rVV10 relaxation, 4 runs (70 atoms): from 25 s (16 k-points, 2 steps) to 1.9 min (12 k-points, 15 steps) on 16 vCPUs, summing to 3.8 min.", "r²SCAN+rVV10 single point with band energies, 3 runs (70 atoms, 16 k-points): from 12 s (bands at 10 k-points) to 49 s (bands at 32 k-points) on 16 vCPUs, summing to 1.8 min.", "Together these used 1.8 vCPU-hours."]}}